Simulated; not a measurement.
{"formula": "LaSnGe2", "space_group": "P4/mmm", "property": "optical response and colour of a metal", "method": {"name": "r²SCAN", "program": "dft", "known_error": "In our tests on 21 metals, its reflectance near 633 nm missed the measured one by 4 percentage points in the median, but by 19 to 28 in copper, TiN and AuAl₂, and in an earlier test by 38 in VN."}, "notes": ["The spectrum is that of independent particles, without local fields or spin–orbit coupling. The free electrons' damping isn't calculated, but taken as 0.1 eV. The transitions between bands are smeared by 0.1 eV, and their lifetimes, which would smooth peaks and dips, are left out.", "A reflectance is a flat surface's at normal incidence, and the colour is that of its mirror reflection in daylight. They and ε are means over polarisations. The film is free-standing and has that mean ε, and the sunlight is AM1.5G. The sphere is far smaller than the wavelength, and a value for a range is a mean over photon energy.", "r²SCAN misplaces the f levels of La, so the transitions from or to them are unreliable.", "The lowest plasmon is taken as the first energy at which ε₁ rises through zero with an ε₂ under 2, or under 5 if that zero is sharp. The strongest peak of energy loss can lie far higher. Over 8 eV ε₁ often grazes zero, so the plasmon can be many eV wide, and another zero could have counted. Its energy hasn't been tested against measurement.", "The remaining notes are on the crystal's structure and ground state.", "r²SCAN puts grey tin, the reference for Sn, about 0.1 eV per atom too far below white tin, the metal (against the real difference in Mehl et al., arXiv:2010.07168). So a metal's formation energy can be about 0.1 eV too high for each Sn atom, as our fit to measured intermetallics also finds, with a wide scatter. That changes its energy above the hull only where elemental Sn is a competing phase."], "values": {"unscreened_plasma_energy_of_free_electrons_eV": 7.02, "least_unscreened_plasma_energy_over_polarisations_eV": 6.49, "polarisation_of_plasmon_and_onset": "across c", "lowest_plasmon_eV": 14.53, "interband_onset_eV": null, "reflectance_percent": {"450 nm": 67, "550 nm": 70, "633 nm": 73, "650 nm": 73}, "permittivity_at_633_nm": {"ε1": -17, "ε2": 21}, "interband_ε2": {"0.5 eV": 134, "0.75 eV": 68, "1 eV": 35, "1.25 eV": 28, "1.5 eV": 26, "2 eV": 20, "3 eV": 12, "5 eV": 6.1}, "plasmonic_quality_−ε1/ε2_at_633_nm": 0.81, "colour_CIELAB": {"L*": 87, "a*": 1, "b*": 3, "C*": 3}, "sunlight_absorbed_by_an_opaque_piece_percent": 24, "daylight_through_a_10_nm_film_percent": 20, "width_of_hyperbolic_range_eV": 0.0, "absorption_of_a_small_sphere_in_water_um2_per_um3": {"400 to 700 nm": 13, "700 to 1350 nm": 2.8}, "mean_interband_ε2_from_800_to_2500_nm": 52}, "structure": {"cell": {"a": 4.688, "c": 4.328}, "sites": [["La", "1a", 0, 0, 0], ["Sn", "1c", 0.5, 0.5, 0], ["Ge", "2e", 0, 0.5, 0.5]], "relaxed_in": "r²SCAN", "starting_structure": "a calculated one from the Alexandria database"}, "ground_state": {"method": "r²SCAN", "program": "dft", "energy_above_hull_meV_per_atom": 138, "magnetic_order": "none"}, "notes_on_the_results": {"notes": ["The free electrons' plasma energy is 7.02 eV (7.3 across c and 6.5 along c). The plasmon is given for light polarised across c, where the crystal conducts best. With the transitions between bands, the lowest plasmon lies at 14.53 eV, where that polarisation's ε₁ rises through zero and ε₂, with the free electrons' part, is 0.26.", "For light polarised across c, the ε₂ of the transitions between bands is already over 1 at 0.3 eV, the lowest energy that is looked at, so no onset is given. A clear window, in which it stays under 1 just above the plasmon, is looked for only where the plasmon lies under 5 eV.", "At 633 nm, depending on the polarisation, it reflects 72% across c and 74% along c, a contrast of 2 points.", "The absorption of a small sphere of it in water has no strong, clear peak between 0.5 and 5 eV, but rises to 86 μm² per μm³ by 5 eV. The sphere's plasmon needs ε₁ near −3.5 and a small ε₂."]}, "run_times": {"this_property": ["r²SCAN single point with independent-particle optics (4 atoms, 600 k-points, 150-point k-mesh for the optics, 68 bands, k·p interpolation between the k-points): 21 s on 4 vCPUs (AMD EPYC)."]}}